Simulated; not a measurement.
{"material": "amorphous La₀.₆Be₀.₄O₁.₃ on GaN", "family": "amorphous insulators on GaN and silicon carbide", "design": {"channel": "GaN", "host": "La", "guest": "Be", "share": 0.4, "nitrogen": 0}, "what": "one periodic stack of amorphous La₀.₆Be₀.₄O₁.₃ and GaN(0001), with two interfaces", "formula": "Be20Ga120La30H18N120O74", "method": "Quenched from the melt with the learned potential PET-MAD, and partly relaxed in r²SCAN with the channel's inner planes held. The barriers use this stack's line-up, HSE06 edges for the channel, and dielectric-dependent PBE0 edges for the vibrating glass. The channel is two mirrored halves, whose backs are capped with hydrogen and face each other across a gap.", "check_against_measurements": {"summary": "Barriers for holes were compared with 18 photoemission values from three groups, mostly of simple oxides on GaN. A change of insulator within one group's values was 0.63 eV off, against 1.03 eV for predicting no change, but among the metal oxides alone it was hardly better than predicting no change. Barriers for electrons failed the same check (1.6 eV off, no better than no change), and oxynitrides, the interface's own dipole and the other properties are unchecked.", "properties": {"barrier for holes": {"bar": "missed, with an error in a change of 0.63 eV, where 0.5 was allowed and predicting no change gives 1.03", "least_change_taken_as_resolved": "0.65 eV"}}, "failed": {"barrier for electrons": "an error in a change of 1.63 eV, against a bar of 0.50 and 1.60 for predicting no change"}}, "known_limit": "Against 12 measured cases on GaN and SiC, ten of this method's conduction edges were within about 0.8 eV, as often high as low. MgO's was about 3 eV too low, and that of an oxide of Al and Ti 1.5 eV too high. So a change in the barrier for electrons between insulators was no better than predicting none.", "caveats": ["By our own rule, a cell is partly crystallised if its cations' strongest Bragg peak is over half a perfect crystal's. Glassy ones have 0.15 to 0.4 of it, and some lie between.", "The hybrid's gaps of these glasses can miss those of real films by about 2 eV either way. Silica's is 9.9 eV against a measured 8.9 (Afanas'ev and Stesmans, 2000), and MgO's barriers on GaN are 2.3 eV for holes and 0.1 for electrons, against a measured 1.2 and 2.8 (Supardan and colleagues, 2019)."], "against_photoemission": "This very pair wasn't compared. In the check's La₂O₃ on GaN, the barrier for holes is 0.97 eV below one group's measured value. This design may miss by another amount.", "quench_ps": 13.8, "partly_crystallised": false, "strongest_bragg_peak_of_the_cations": 0.156, "barriers_ev": {"electrons": 2.592, "holes": -0.0}, "r2scan_gap_at_one_k_point_ev": 1.716, "largest_force_left_ev_angstrom": 0.11, "structure_from_learned_potential": {"lattice_angstrom": [[9.567, 5.524, 0.0], [-9.567, 5.524, 0.0], [0.0, 0.0, 47.628]], "sites_fractional": [["Ga", 0.0006, 0.502, 0.5902], ["Ga", 0.168, 0.8382, 0.5915], ["Ga", 0.9958, 0.9991, 0.5876], ["Ga", 0.1693, 0.3263, 0.5902], ["Ga", 0.3273, 0.6593, 0.5919], ["Ga", 0.3439, 0.1757, 0.5911], ["Ga", 0.5028, 0.5007, 0.5903], ["Ga", 0.6659, 0.8349, 0.5896], ["Ga", 0.4996, 0.9996, 0.5815], ["Ga", 0.6665, 0.3353, 0.5895], ["Ga", 0.8337, 0.6647, 0.5787], ["Ga", 0.8362, 0.1699, 0.5904], ["N", 0.1665, 0.6702, 0.5771], ["N", 0.3339, 0.0035, 0.5761], ["N", 0.17, 0.1609, 0.5755], ["N", 0.3343, 0.4979, 0.5767], ["N", 0.4952, 0.8287, 0.5763], ["N", 0.5041, 0.3372, 0.5749], ["N", 0.6672, 0.669, 0.575], ["N", 0.8301, 0.0017, 0.5753], ["N", 0.6675, 0.1687, 0.5758], ["N", 0.8341, 0.4973, 0.5743], ["N", 0.002, 0.8333, 0.5748], ["N", 0.0041, 0.3363, 0.5767], ["Ga", 0.1669, 0.6672, 0.5357], ["Ga", 0.3313, 0.001, 0.5343], ["Ga", 0.168, 0.1669, 0.5348], ["Ga", 0.3329, 0.4993, 0.5354], ["Ga", 0.4987, 0.8304, 0.5342], ["Ga", 0.5, 0.3336, 0.5346], ["Ga", 0.6637, 0.6664, 0.5335], ["Ga", 0.8328, 0.0006, 0.5346], ["Ga", 0.6689, 0.1687, 0.534], ["Ga", 0.8338, 0.4969, 0.5331], ["Ga", 0.0032, 0.836, 0.5334], ["Ga", 0.0013, 0.3338, 0.5354], ["N", 0.0, 0.5, 0.5211], ["N", 0.1667, 0.8333, 0.5211], ["N", 0.0, 0.0, 0.5211], ["N", 0.1667, 0.3333, 0.5211], ["N", 0.3333, 0.6667, 0.5211], ["N", 0.3333, 0.1667, 0.5211], ["N", 0.5, 0.5, 0.5211], ["N", 0.6667, 0.8333, 0.5211], ["N", 0.5, 0.0, 0.5211], ["N", 0.6667, 0.3333, 0.5211], ["N", 0.8333, 0.6667, 0.5211], ["N", 0.8333, 0.1667, 0.5211], ["Ga", 0.0, 0.5, 0.48], ["Ga", 0.1667, 0.8333, 0.48], ["Ga", 0.0, 0.0, 0.48], ["Ga", 0.1667, 0.3333, 0.48], ["Ga", 0.3333, 0.6667, 0.48], ["Ga", 0.3333, 0.1667, 0.48], ["Ga", 0.5, 0.5, 0.48], ["Ga", 0.6667, 0.8333, 0.48], ["Ga", 0.5, 0.0, 0.48], ["Ga", 0.6667, 0.3333, 0.48], ["Ga", 0.8333, 0.6667, 0.48], ["Ga", 0.8333, 0.1667, 0.48], ["N", 0.1667, 0.6667, 0.4666], ["N", 0.3333, 1.0, 0.4666], ["N", 0.1667, 0.1667, 0.4666], ["N", 0.3333, 0.5, 0.4666], ["N", 0.5, 0.8333, 0.4666], ["N", 0.5, 0.3333, 0.4666], ["N", 0.6667, 0.6667, 0.4666], ["N", 0.8333, 1.0, 0.4666], ["N", 0.6667, 0.1667, 0.4666], ["N", 0.8333, 0.5, 0.4666], ["N", 0.0, 0.8333, 0.4666], ["N", 1.0, 0.3333, 0.4666], ["Ga", 0.1667, 0.6667, 0.4255], ["Ga", 0.3333, 1.0, 0.4255], ["Ga", 0.1667, 0.1667, 0.4255], ["Ga", 0.3333, 0.5, 0.4255], ["Ga", 0.5, 0.8333, 0.4255], ["Ga", 0.5, 0.3333, 0.4255], ["Ga", 0.6667, 0.6667, 0.4255], ["Ga", 0.8333, 1.0, 0.4255], ["Ga", 0.6667, 0.1667, 0.4255], ["Ga", 0.8333, 0.5, 0.4255], ["Ga", 0.0, 0.8333, 0.4255], ["Ga", 1.0, 0.3333, 0.4255], ["N", 0.0, 0.5, 0.4121], ["N", 0.1667, 0.8333, 0.4121], ["N", 0.0, 0.0, 0.4121], ["N", 0.1667, 0.3333, 0.4121], ["N", 0.3333, 0.6667, 0.4121], ["N", 0.3333, 0.1667, 0.4121], ["N", 0.5, 0.5, 0.4121], ["N", 0.6667, 0.8333, 0.4121], ["N", 0.5, 0.0, 0.4121], ["N", 0.6667, 0.3333, 0.4121], ["N", 0.8333, 0.6667, 0.4121], ["N", 0.8333, 0.1667, 0.4121], ["Ga", 0.0, 0.5, 0.371], ["Ga", 0.1667, 0.8333, 0.371], ["Ga", 0.0, 0.0, 0.371], ["Ga", 0.1667, 0.3333, 0.371], ["Ga", 0.3333, 0.6667, 0.371], ["Ga", 0.3333, 0.1667, 0.371], ["Ga", 0.5, 0.5, 0.371], ["Ga", 0.6667, 0.8333, 0.371], ["Ga", 0.5, 0.0, 0.371], ["Ga", 0.6667, 0.3333, 0.371], ["Ga", 0.8333, 0.6667, 0.371], ["Ga", 0.8333, 0.1667, 0.371], ["N", 0.1667, 0.6667, 0.3575], ["N", 0.3333, 1.0, 0.3575], ["N", 0.1667, 0.1667, 0.3575], ["N", 0.3333, 0.5, 0.3575], ["N", 0.5, 0.8333, 0.3575], ["N", 0.5, 0.3333, 0.3575], ["N", 0.6667, 0.6667, 0.3575], ["N", 0.8333, 1.0, 0.3575], ["N", 0.6667, 0.1667, 0.3575], ["N", 0.8333, 0.5, 0.3575], ["N", 0.0, 0.8333, 0.3575], ["N", 1.0, 0.3333, 0.3575], ["H", 0.3333, 1.0, 0.3361], ["H", 0.1667, 0.1667, 0.3361], ["H", 0.3333, 0.5, 0.3361], ["H", 0.5, 0.8333, 0.3361], ["H", 0.6667, 0.6667, 0.3361], ["H", 0.6667, 0.1667, 0.3361], ["H", 0.8333, 0.5, 0.3361], ["H", 0.0, 0.8333, 0.3361], ["H", 1.0, 0.3333, 0.3361], ["Ga", 0.997, 0.4956, 0.0088], ["Ga", 0.1684, 0.8348, 0.0002], ["Ga", 0.0003, 0.9899, 0.9996], ["Ga", 0.1684, 0.3337, 0.9959], ["Ga", 0.3339, 0.6639, 0.9988], ["Ga", 0.3319, 0.1632, 0.9994], ["Ga", 0.4961, 0.4901, 0.9964], ["Ga", 0.6665, 0.8301, 0.0072], ["Ga", 0.5005, 0.9991, 0.9981], ["Ga", 0.6598, 0.327, 0.0007], ["Ga", 0.8409, 0.6659, 0.0022], ["Ga", 0.8308, 0.1625, 0.9998], ["N", 0.1662, 0.6643, 0.0134], ["N", 0.3356, 0.9982, 0.0135], ["N", 0.1628, 0.1645, 0.0118], ["N", 0.3343, 0.498, 0.0115], ["N", 0.4992, 0.8311, 0.0135], ["N", 0.4965, 0.331, 0.0142], ["N", 0.6658, 0.6604, 0.0117], ["N", 0.8353, 0.9969, 0.0136], ["N", 0.6652, 0.1626, 0.0133], ["N", 0.8282, 0.4926, 0.0149], ["N", 0.0032, 0.8314, 0.0157], ["N", 0.0005, 0.329, 0.0132], ["Ga", 0.1688, 0.6689, 0.0553], ["Ga", 0.3342, 0.0008, 0.0542], ["Ga", 0.1668, 0.1669, 0.0534], ["Ga", 0.3335, 0.499, 0.0532], ["Ga", 0.4983, 0.8337, 0.055], ["Ga", 0.4989, 0.333, 0.0544], ["Ga", 0.6655, 0.6633, 0.0547], ["Ga", 0.8356, 0.0011, 0.0552], ["Ga", 0.6659, 0.1658, 0.0542], ["Ga", 0.8307, 0.4985, 0.056], ["Ga", 0.0013, 0.8342, 0.0555], ["Ga", 0.001, 0.3305, 0.0551], ["N", 0.0, 0.5, 0.068], ["N", 0.1667, 0.8333, 0.068], ["N", 0.0, 0.0, 0.068], ["N", 0.1667, 0.3333, 0.068], ["N", 0.3333, 0.6667, 0.068], ["N", 0.3333, 0.1667, 0.068], ["N", 0.5, 0.5, 0.068], ["N", 0.6667, 0.8333, 0.068], ["N", 0.5, 0.0, 0.068], ["N", 0.6667, 0.3333, 0.068], ["N", 0.8333, 0.6667, 0.068], ["N", 0.8333, 0.1667, 0.068], ["Ga", 0.0, 0.5, 0.1091], ["Ga", 0.1667, 0.8333, 0.1091], ["Ga", 0.0, 0.0, 0.1091], ["Ga", 0.1667, 0.3333, 0.1091], ["Ga", 0.3333, 0.6667, 0.1091], ["Ga", 0.3333, 0.1667, 0.1091], ["Ga", 0.5, 0.5, 0.1091], ["Ga", 0.6667, 0.8333, 0.1091], ["Ga", 0.5, 0.0, 0.1091], ["Ga", 0.6667, 0.3333, 0.1091], ["Ga", 0.8333, 0.6667, 0.1091], ["Ga", 0.8333, 0.1667, 0.1091], ["N", 0.1667, 0.6667, 0.1225], ["N", 0.3333, 1.0, 0.1225], ["N", 0.1667, 0.1667, 0.1225], ["N", 0.3333, 0.5, 0.1225], ["N", 0.5, 0.8333, 0.1225], ["N", 0.5, 0.3333, 0.1225], ["N", 0.6667, 0.6667, 0.1225], ["N", 0.8333, 1.0, 0.1225], ["N", 0.6667, 0.1667, 0.1225], ["N", 0.8333, 0.5, 0.1225], ["N", 0.0, 0.8333, 0.1225], ["N", 1.0, 0.3333, 0.1225], ["Ga", 0.1667, 0.6667, 0.1636], ["Ga", 0.3333, 1.0, 0.1636], ["Ga", 0.1667, 0.1667, 0.1636], ["Ga", 0.3333, 0.5, 0.1636], ["Ga", 0.5, 0.8333, 0.1636], ["Ga", 0.5, 0.3333, 0.1636], ["Ga", 0.6667, 0.6667, 0.1636], ["Ga", 0.8333, 1.0, 0.1636], ["Ga", 0.6667, 0.1667, 0.1636], ["Ga", 0.8333, 0.5, 0.1636], ["Ga", 0.0, 0.8333, 0.1636], ["Ga", 1.0, 0.3333, 0.1636], ["N", 0.0, 0.5, 0.177], ["N", 0.1667, 0.8333, 0.177], ["N", 0.0, 0.0, 0.177], ["N", 0.1667, 0.3333, 0.177], ["N", 0.3333, 0.6667, 0.177], ["N", 0.3333, 0.1667, 0.177], ["N", 0.5, 0.5, 0.177], ["N", 0.6667, 0.8333, 0.177], ["N", 0.5, 0.0, 0.177], ["N", 0.6667, 0.3333, 0.177], ["N", 0.8333, 0.6667, 0.177], ["N", 0.8333, 0.1667, 0.177], ["Ga", 0.0, 0.5, 0.2181], ["Ga", 0.1667, 0.8333, 0.2181], ["Ga", 0.0, 0.0, 0.2181], ["Ga", 0.1667, 0.3333, 0.2181], ["Ga", 0.3333, 0.6667, 0.2181], ["Ga", 0.3333, 0.1667, 0.2181], ["Ga", 0.5, 0.5, 0.2181], ["Ga", 0.6667, 0.8333, 0.2181], ["Ga", 0.5, 0.0, 0.2181], ["Ga", 0.6667, 0.3333, 0.2181], ["Ga", 0.8333, 0.6667, 0.2181], ["Ga", 0.8333, 0.1667, 0.2181], ["N", 0.1667, 0.6667, 0.2316], ["N", 0.3333, 1.0, 0.2316], ["N", 0.1667, 0.1667, 0.2316], ["N", 0.3333, 0.5, 0.2316], ["N", 0.5, 0.8333, 0.2316], ["N", 0.5, 0.3333, 0.2316], ["N", 0.6667, 0.6667, 0.2316], ["N", 0.8333, 1.0, 0.2316], ["N", 0.6667, 0.1667, 0.2316], ["N", 0.8333, 0.5, 0.2316], ["N", 0.0, 0.8333, 0.2316], ["N", 1.0, 0.3333, 0.2316], ["H", 0.3333, 1.0, 0.253], ["H", 0.1667, 0.1667, 0.253], ["H", 0.3333, 0.5, 0.253], ["H", 0.5, 0.8333, 0.253], ["H", 0.6667, 0.6667, 0.253], ["H", 0.6667, 0.1667, 0.253], ["H", 0.8333, 0.5, 0.253], ["H", 0.0, 0.8333, 0.253], ["H", 1.0, 0.3333, 0.253], ["O", 0.4639, 0.5448, 0.7188], ["O", 0.6616, 0.1168, 0.6974], ["O", 0.6984, 0.6526, 0.8011], ["Be", 0.6244, 0.6267, 0.8729], ["O", 0.7512, 0.2589, 0.848], ["La", 0.4287, 0.1696, 0.7894], ["O", 0.5363, 0.5133, 0.8465], ["O", 0.1547, 0.2756, 0.6273], ["O", 0.1606, 0.8387, 0.962], ["O", 0.3291, 0.6877, 0.9611], ["Be", 0.6957, 0.4572, 0.6844], ["O", 0.4967, 0.981, 0.9597], ["O", 0.9874, 0.9458, 0.9617], ["La", 0.2721, 0.013, 0.9223], ["O", 0.1702, 0.271, 0.7459], ["Be", 0.8244, 0.4695, 0.6401], ["O", 0.5436, 0.3868, 0.6739], ["O", 0.045, 0.5217, 0.6945], ["O", 0.365, 0.8712, 0.8401], ["O", 0.6818, 0.4219, 0.8219], ["O", 0.9494, 0.1279, 0.6806], ["O", 0.0368, 0.5073, 0.7563], ["O", 0.726, 0.4419, 0.7154], ["Be", 0.8127, 0.4071, 0.8319], ["O", 0.8299, 0.1493, 0.9621], ["O", 0.5752, 0.0762, 0.8855], ["O", 0.6945, 0.2647, 0.7635], ["La", 0.7814, 0.5164, 0.7735], ["Be", 0.2378, 0.3359, 0.7753], ["La", 0.9519, 0.7324, 0.8707], ["Be", 0.3941, 0.8353, 0.9479], ["La", 0.2049, 0.7262, 0.6606], ["O", 0.9708, 0.5068, 0.6284], ["La", 0.8297, 0.2971, 0.7226], ["O", 0.2138, 0.9435, 0.8739], ["Be", 0.0132, 0.1846, 0.7605], ["O", 0.8624, 0.1273, 0.746], ["O", 0.1851, 0.1625, 0.9052], ["La", 0.8164, 0.7584, 0.6487], ["La", 0.4596, 0.8202, 0.8807], ["O", 0.3008, 0.6334, 0.6298], ["La", 0.793, 0.8849, 0.824], ["O", 0.15, 0.5488, 0.8124], ["O", 0.001, 0.0522, 0.7806], ["La", 0.5537, 0.6513, 0.7611], ["La", 0.3243, 0.4364, 0.9138], ["Be", 0.484, 0.3012, 0.9502], ["Be", 0.0735, 0.8524, 0.8092], ["Be", 0.0364, 0.4391, 0.7868], ["O", 0.7119, 0.5504, 0.8851], ["La", 0.0018, 0.3533, 0.8697], ["O", 0.027, 0.2892, 0.7862], ["O", 0.3453, 0.1726, 0.9613], ["O", 0.3734, 0.0899, 0.7377], ["Be", 0.5052, 0.9076, 0.8206], ["O", 0.0078, 0.8937, 0.8329], ["O", 0.1598, 0.3442, 0.9575], ["Be", 0.2276, 0.9712, 0.7282], ["O", 0.9738, 0.1389, 0.8333], ["O", 0.3893, 0.1363, 0.8399], ["O", 0.5312, 0.4046, 0.7659], ["Be", 0.0586, 0.1823, 0.8044], ["O", 0.0341, 0.7011, 0.804], ["O", 0.5053, 0.2938, 0.9162], ["Be", 0.3265, 0.9802, 0.8512], ["O", 0.8675, 0.4399, 0.9205], ["O", 0.6468, 0.9865, 0.8396], ["O", 0.0904, 0.9559, 0.738], ["Be", 0.6411, 0.5368, 0.8233], ["La", 0.0387, 0.3458, 0.6563], ["La", 0.4643, 0.9389, 0.7194], ["O", 0.4984, 0.4621, 0.958], ["O", 0.3287, 0.4964, 0.7757], ["La", 0.8953, 0.9583, 0.7169], ["O", 0.6784, 0.3687, 0.6274], ["La", 0.6989, 0.0041, 0.66], ["O", 0.5069, 0.0032, 0.7936], ["O", 0.8262, 0.1778, 0.6282], ["O", 0.5316, 0.5036, 0.6281], ["La", 0.7261, 0.5378, 0.9321], ["O", 0.2247, 0.3633, 0.8645], ["O", 0.8836, 0.1827, 0.9013], ["O", 0.5044, 0.6357, 0.8919], ["O", 0.7134, 0.8164, 0.6838], ["O", 0.1783, 0.5252, 0.9011], ["O", 0.6381, 0.3233, 0.9626], ["La", 0.2763, 0.763, 0.7873], ["La", 0.571, 0.3174, 0.8683], ["La", 0.9695, 0.6861, 0.7134], ["O", 0.9688, 0.964, 0.6252], ["La", 0.4605, 0.605, 0.6658], ["O", 0.008, 0.7787, 0.9185], ["Be", 0.5269, 0.3601, 0.6401], ["O", 0.9452, 0.5303, 0.8502], ["O", 0.2477, 0.4456, 0.6809], ["La", 0.7051, 0.1959, 0.929], ["La", 0.7668, 0.1647, 0.7945], ["O", 0.4341, 0.8151, 0.6773], ["O", 0.3366, 0.829, 0.9178], ["La", 0.4607, 0.3337, 0.721], ["O", 0.8891, 0.6669, 0.9658], ["Be", 0.0046, 0.8125, 0.9519], ["Be", 0.0199, 0.5696, 0.8199], ["La", 0.1013, 0.6135, 0.9338], ["La", 0.1672, 0.1293, 0.8545], ["O", 0.8121, 0.711, 0.742], ["Be", 0.0955, 0.9961, 0.7694], ["O", 0.1745, 0.8702, 0.6293], ["O", 0.1897, 0.9615, 0.7892], ["La", 0.2231, 0.5052, 0.7275], ["O", 0.2243, 0.8532, 0.7093], ["O", 0.6515, 0.8173, 0.6275], ["O", 0.9943, 0.8675, 0.6813], ["O", 0.7564, 0.7772, 0.8636], ["O", 0.823, 0.556, 0.6659], ["O", 0.3923, 0.7435, 0.7471], ["Be", 0.6675, 0.1073, 0.8591], ["O", 0.8954, 0.4159, 0.8037], ["La", 0.3387, 0.5079, 0.8258], ["La", 0.1562, 0.0833, 0.6516], ["La", 0.0021, 0.1327, 0.9349], ["O", 0.2348, 0.2603, 0.8044], ["O", 0.3833, 0.2089, 0.6291], ["O", 0.4798, 0.7551, 0.8101]]}, "structure_after_r2scan": {"lattice_angstrom": [[9.567, 5.524, 0.0], [-9.567, 5.524, 0.0], [0.0, 0.0, 47.628]], "sites_fractional": [["Ga", 0.0023, 0.5049, 0.5904], ["Ga", 0.1703, 0.8396, 0.5917], ["Ga", 0.9992, 0.0031, 0.5878], ["Ga", 0.1717, 0.3295, 0.5922], ["Ga", 0.3314, 0.6653, 0.591], ["Ga", 0.3474, 0.1791, 0.5901], ["Ga", 0.5026, 0.5041, 0.5902], ["Ga", 0.6677, 0.8396, 0.5901], ["Ga", 0.501, 0.0022, 0.5818], ["Ga", 0.6681, 0.339, 0.5895], ["Ga", 0.8346, 0.6674, 0.5797], ["Ga", 0.8364, 0.1713, 0.591], ["N", 0.1674, 0.6723, 0.5767], ["N", 0.3351, 0.0051, 0.5757], ["N", 0.1726, 0.1659, 0.5759], ["N", 0.334, 0.4999, 0.5766], ["N", 0.4988, 0.8333, 0.5755], ["N", 0.5068, 0.3417, 0.5744], ["N", 0.6687, 0.6727, 0.5752], ["N", 0.8332, 0.0049, 0.5753], ["N", 0.6686, 0.1718, 0.5758], ["N", 0.8362, 0.5006, 0.5743], ["N", 0.0036, 0.8355, 0.575], ["N", 0.0058, 0.3381, 0.5773], ["Ga", 0.1667, 0.6674, 0.5357], ["Ga", 0.3315, 0.0009, 0.5344], ["Ga", 0.1683, 0.1679, 0.5352], ["Ga", 0.3324, 0.499, 0.5357], ["Ga", 0.4992, 0.8311, 0.5342], ["Ga", 0.5005, 0.3344, 0.5346], ["Ga", 0.664, 0.6668, 0.534], ["Ga", 0.8331, 0.001, 0.5349], ["Ga", 0.6691, 0.1691, 0.5343], ["Ga", 0.8341, 0.4977, 0.5335], ["Ga", 0.0032, 0.836, 0.5338], ["Ga", 0.002, 0.3342, 0.536], ["N", 0.0, 0.5, 0.5211], ["N", 0.1667, 0.8333, 0.5211], ["N", 0.0, 0.0, 0.5211], ["N", 0.1667, 0.3333, 0.5211], ["N", 0.3333, 0.6667, 0.5211], ["N", 0.3333, 0.1667, 0.5211], ["N", 0.5, 0.5, 0.5211], ["N", 0.6667, 0.8333, 0.5211], ["N", 0.5, 0.0, 0.5211], ["N", 0.6667, 0.3333, 0.5211], ["N", 0.8333, 0.6667, 0.5211], ["N", 0.8333, 0.1667, 0.5211], ["Ga", 0.0, 0.5, 0.48], ["Ga", 0.1667, 0.8333, 0.48], ["Ga", 0.0, 0.0, 0.48], ["Ga", 0.1667, 0.3333, 0.48], ["Ga", 0.3333, 0.6667, 0.48], ["Ga", 0.3333, 0.1667, 0.48], ["Ga", 0.5, 0.5, 0.48], ["Ga", 0.6667, 0.8333, 0.48], ["Ga", 0.5, 0.0, 0.48], ["Ga", 0.6667, 0.3333, 0.48], ["Ga", 0.8333, 0.6667, 0.48], ["Ga", 0.8333, 0.1667, 0.48], ["N", 0.1667, 0.6667, 0.4666], ["N", 0.3333, 1.0, 0.4666], ["N", 0.1667, 0.1667, 0.4666], ["N", 0.3333, 0.5, 0.4666], ["N", 0.5, 0.8333, 0.4666], ["N", 0.5, 0.3333, 0.4666], ["N", 0.6667, 0.6667, 0.4666], ["N", 0.8333, 1.0, 0.4666], ["N", 0.6667, 0.1667, 0.4666], ["N", 0.8333, 0.5, 0.4666], ["N", 0.0, 0.8333, 0.4666], ["N", 1.0, 0.3333, 0.4666], ["Ga", 0.1667, 0.6667, 0.4255], ["Ga", 0.3333, 1.0, 0.4255], ["Ga", 0.1667, 0.1667, 0.4255], ["Ga", 0.3333, 0.5, 0.4255], ["Ga", 0.5, 0.8333, 0.4255], ["Ga", 0.5, 0.3333, 0.4255], ["Ga", 0.6667, 0.6667, 0.4255], ["Ga", 0.8333, 1.0, 0.4255], ["Ga", 0.6667, 0.1667, 0.4255], ["Ga", 0.8333, 0.5, 0.4255], ["Ga", 0.0, 0.8333, 0.4255], ["Ga", 1.0, 0.3333, 0.4255], ["N", 0.0, 0.5, 0.4121], ["N", 0.1667, 0.8333, 0.4121], ["N", 0.0, 0.0, 0.4121], ["N", 0.1667, 0.3333, 0.4121], ["N", 0.3333, 0.6667, 0.4121], ["N", 0.3333, 0.1667, 0.4121], ["N", 0.5, 0.5, 0.4121], ["N", 0.6667, 0.8333, 0.4121], ["N", 0.5, 0.0, 0.4121], ["N", 0.6667, 0.3333, 0.4121], ["N", 0.8333, 0.6667, 0.4121], ["N", 0.8333, 0.1667, 0.4121], ["Ga", 0.0, 0.5, 0.371], ["Ga", 0.1667, 0.8333, 0.371], ["Ga", 0.0, 0.0, 0.371], ["Ga", 0.1667, 0.3333, 0.371], ["Ga", 0.3333, 0.6667, 0.371], ["Ga", 0.3333, 0.1667, 0.371], ["Ga", 0.5, 0.5, 0.371], ["Ga", 0.6667, 0.8333, 0.371], ["Ga", 0.5, 0.0, 0.371], ["Ga", 0.6667, 0.3333, 0.371], ["Ga", 0.8333, 0.6667, 0.371], ["Ga", 0.8333, 0.1667, 0.371], ["N", 0.1667, 0.6667, 0.3575], ["N", 0.3333, 1.0, 0.3575], ["N", 0.1667, 0.1667, 0.3575], ["N", 0.3333, 0.5, 0.3575], ["N", 0.5, 0.8333, 0.3575], ["N", 0.5, 0.3333, 0.3575], ["N", 0.6667, 0.6667, 0.3575], ["N", 0.8333, 1.0, 0.3575], ["N", 0.6667, 0.1667, 0.3575], ["N", 0.8333, 0.5, 0.3575], ["N", 0.0, 0.8333, 0.3575], ["N", 1.0, 0.3333, 0.3575], ["H", 0.3333, 1.0, 0.3361], ["H", 0.1667, 0.1667, 0.3361], ["H", 0.3333, 0.5, 0.3361], ["H", 0.5, 0.8333, 0.3361], ["H", 0.6667, 0.6667, 0.3361], ["H", 0.6667, 0.1667, 0.3361], ["H", 0.8333, 0.5, 0.3361], ["H", 0.0, 0.8333, 0.3361], ["H", 1.0, 0.3333, 0.3361], ["Ga", 0.9957, 0.4958, 0.0082], ["Ga", 0.1669, 0.8354, 0.9995], ["Ga", 0.9985, 0.99, 0.9992], ["Ga", 0.1666, 0.3323, 0.9959], ["Ga", 0.3318, 0.6635, 0.9983], ["Ga", 0.3305, 0.163, 0.9991], ["Ga", 0.4942, 0.4897, 0.9966], ["Ga", 0.666, 0.831, 0.0066], ["Ga", 0.4985, 0.9983, 0.9974], ["Ga", 0.6578, 0.3267, 0.0005], ["Ga", 0.8406, 0.6661, 0.002], ["Ga", 0.8288, 0.1629, 0.9995], ["N", 0.1649, 0.6649, 0.0133], ["N", 0.3346, 0.998, 0.0133], ["N", 0.1618, 0.1638, 0.012], ["N", 0.3326, 0.4979, 0.0117], ["N", 0.4983, 0.8307, 0.0133], ["N", 0.4948, 0.3307, 0.0144], ["N", 0.6652, 0.661, 0.0118], ["N", 0.8343, 0.9977, 0.0136], ["N", 0.663, 0.162, 0.0133], ["N", 0.8269, 0.4922, 0.015], ["N", 0.0025, 0.832, 0.0157], ["N", 0.9991, 0.3292, 0.0132], ["Ga", 0.1685, 0.669, 0.0548], ["Ga", 0.3341, 0.0008, 0.0538], ["Ga", 0.1666, 0.1667, 0.0531], ["Ga", 0.3332, 0.499, 0.053], ["Ga", 0.4981, 0.8338, 0.0546], ["Ga", 0.4985, 0.3328, 0.0543], ["Ga", 0.6653, 0.6635, 0.0544], ["Ga", 0.8356, 0.0012, 0.0548], ["Ga", 0.6654, 0.1656, 0.0539], ["Ga", 0.8305, 0.4983, 0.0557], ["Ga", 0.0014, 0.8344, 0.0552], ["Ga", 0.0008, 0.3306, 0.0547], ["N", 0.0, 0.5, 0.068], ["N", 0.1667, 0.8333, 0.068], ["N", 0.0, 0.0, 0.068], ["N", 0.1667, 0.3333, 0.068], ["N", 0.3333, 0.6667, 0.068], ["N", 0.3333, 0.1667, 0.068], ["N", 0.5, 0.5, 0.068], ["N", 0.6667, 0.8333, 0.068], ["N", 0.5, 0.0, 0.068], ["N", 0.6667, 0.3333, 0.068], ["N", 0.8333, 0.6667, 0.068], ["N", 0.8333, 0.1667, 0.068], ["Ga", 0.0, 0.5, 0.1091], ["Ga", 0.1667, 0.8333, 0.1091], ["Ga", 0.0, 0.0, 0.1091], ["Ga", 0.1667, 0.3333, 0.1091], ["Ga", 0.3333, 0.6667, 0.1091], ["Ga", 0.3333, 0.1667, 0.1091], ["Ga", 0.5, 0.5, 0.1091], ["Ga", 0.6667, 0.8333, 0.1091], ["Ga", 0.5, 0.0, 0.1091], ["Ga", 0.6667, 0.3333, 0.1091], ["Ga", 0.8333, 0.6667, 0.1091], ["Ga", 0.8333, 0.1667, 0.1091], ["N", 0.1667, 0.6667, 0.1225], ["N", 0.3333, 1.0, 0.1225], ["N", 0.1667, 0.1667, 0.1225], ["N", 0.3333, 0.5, 0.1225], ["N", 0.5, 0.8333, 0.1225], ["N", 0.5, 0.3333, 0.1225], ["N", 0.6667, 0.6667, 0.1225], ["N", 0.8333, 1.0, 0.1225], ["N", 0.6667, 0.1667, 0.1225], ["N", 0.8333, 0.5, 0.1225], ["N", 0.0, 0.8333, 0.1225], ["N", 1.0, 0.3333, 0.1225], ["Ga", 0.1667, 0.6667, 0.1636], ["Ga", 0.3333, 1.0, 0.1636], ["Ga", 0.1667, 0.1667, 0.1636], ["Ga", 0.3333, 0.5, 0.1636], ["Ga", 0.5, 0.8333, 0.1636], ["Ga", 0.5, 0.3333, 0.1636], ["Ga", 0.6667, 0.6667, 0.1636], ["Ga", 0.8333, 1.0, 0.1636], ["Ga", 0.6667, 0.1667, 0.1636], ["Ga", 0.8333, 0.5, 0.1636], ["Ga", 0.0, 0.8333, 0.1636], ["Ga", 1.0, 0.3333, 0.1636], ["N", 0.0, 0.5, 0.177], ["N", 0.1667, 0.8333, 0.177], ["N", 0.0, 0.0, 0.177], ["N", 0.1667, 0.3333, 0.177], ["N", 0.3333, 0.6667, 0.177], ["N", 0.3333, 0.1667, 0.177], ["N", 0.5, 0.5, 0.177], ["N", 0.6667, 0.8333, 0.177], ["N", 0.5, 0.0, 0.177], ["N", 0.6667, 0.3333, 0.177], ["N", 0.8333, 0.6667, 0.177], ["N", 0.8333, 0.1667, 0.177], ["Ga", 0.0, 0.5, 0.2181], ["Ga", 0.1667, 0.8333, 0.2181], ["Ga", 0.0, 0.0, 0.2181], ["Ga", 0.1667, 0.3333, 0.2181], ["Ga", 0.3333, 0.6667, 0.2181], ["Ga", 0.3333, 0.1667, 0.2181], ["Ga", 0.5, 0.5, 0.2181], ["Ga", 0.6667, 0.8333, 0.2181], ["Ga", 0.5, 0.0, 0.2181], ["Ga", 0.6667, 0.3333, 0.2181], ["Ga", 0.8333, 0.6667, 0.2181], ["Ga", 0.8333, 0.1667, 0.2181], ["N", 0.1667, 0.6667, 0.2316], ["N", 0.3333, 1.0, 0.2316], ["N", 0.1667, 0.1667, 0.2316], ["N", 0.3333, 0.5, 0.2316], ["N", 0.5, 0.8333, 0.2316], ["N", 0.5, 0.3333, 0.2316], ["N", 0.6667, 0.6667, 0.2316], ["N", 0.8333, 1.0, 0.2316], ["N", 0.6667, 0.1667, 0.2316], ["N", 0.8333, 0.5, 0.2316], ["N", 0.0, 0.8333, 0.2316], ["N", 1.0, 0.3333, 0.2316], ["H", 0.3333, 1.0, 0.253], ["H", 0.1667, 0.1667, 0.253], ["H", 0.3333, 0.5, 0.253], ["H", 0.5, 0.8333, 0.253], ["H", 0.6667, 0.6667, 0.253], ["H", 0.6667, 0.1667, 0.253], ["H", 0.8333, 0.5, 0.253], ["H", 0.0, 0.8333, 0.253], ["H", 1.0, 0.3333, 0.253], ["O", 0.4442, 0.5322, 0.7164], ["O", 0.6256, 0.132, 0.6971], ["O", 0.6885, 0.6603, 0.8012], ["Be", 0.6159, 0.6327, 0.8737], ["O", 0.7387, 0.2631, 0.8484], ["La", 0.4113, 0.1701, 0.7892], ["O", 0.5298, 0.5191, 0.8471], ["O", 0.1601, 0.284, 0.6295], ["O", 0.1584, 0.8437, 0.9615], ["O", 0.3221, 0.6861, 0.961], ["Be", 0.6954, 0.468, 0.6831], ["O", 0.4923, 0.978, 0.9592], ["O", 0.9777, 0.9435, 0.9617], ["La", 0.2705, 0.016, 0.9213], ["O", 0.1373, 0.2667, 0.7438], ["Be", 0.8276, 0.4859, 0.6396], ["O", 0.5428, 0.3935, 0.6729], ["O", 0.0082, 0.5051, 0.6979], ["O", 0.3571, 0.8777, 0.8391], ["O", 0.6851, 0.4396, 0.8232], ["O", 0.9014, 0.1585, 0.687], ["O", 0.0546, 0.5427, 0.7611], ["O", 0.7258, 0.4546, 0.7141], ["Be", 0.8072, 0.4127, 0.8334], ["O", 0.8229, 0.1499, 0.962], ["O", 0.5627, 0.0777, 0.8852], ["O", 0.6833, 0.2763, 0.7636], ["La", 0.7777, 0.5233, 0.7756], ["Be", 0.2093, 0.3334, 0.7739], ["La", 0.942, 0.7363, 0.8701], ["Be", 0.387, 0.8324, 0.9471], ["La", 0.2106, 0.7205, 0.6626], ["O", 0.9723, 0.5127, 0.6286], ["La", 0.8173, 0.2925, 0.7207], ["O", 0.2087, 0.9486, 0.8735], ["Be", 0.9905, 0.1838, 0.7609], ["O", 0.8327, 0.1195, 0.7488], ["O", 0.1774, 0.163, 0.9053], ["La", 0.8176, 0.7827, 0.6504], ["La", 0.4554, 0.8237, 0.8791], ["O", 0.3187, 0.6595, 0.6284], ["La", 0.7815, 0.8911, 0.824], ["O", 0.1418, 0.5453, 0.8165], ["O", 0.9842, 0.0526, 0.7802], ["La", 0.5434, 0.65, 0.7598], ["La", 0.318, 0.4351, 0.9135], ["Be", 0.482, 0.3037, 0.9504], ["Be", 0.067, 0.8578, 0.8115], ["Be", 0.0331, 0.448, 0.7892], ["O", 0.7039, 0.5573, 0.8858], ["La", 0.9953, 0.3501, 0.8685], ["O", 0.0209, 0.2966, 0.7858], ["O", 0.3439, 0.1741, 0.9614], ["O", 0.3523, 0.0939, 0.7372], ["Be", 0.4938, 0.9124, 0.8192], ["O", 0.9968, 0.9026, 0.8336], ["O", 0.1534, 0.3387, 0.958], ["Be", 0.2096, 0.9712, 0.7276], ["O", 0.9649, 0.1477, 0.8331], ["O", 0.3827, 0.1432, 0.8394], ["O", 0.5272, 0.417, 0.7662], ["Be", 0.0471, 0.1843, 0.8043], ["O", 0.0299, 0.7066, 0.8098], ["O", 0.502, 0.2962, 0.9165], ["Be", 0.3218, 0.9869, 0.8508], ["O", 0.858, 0.4395, 0.9213], ["O", 0.6361, 0.994, 0.8381], ["O", 0.0715, 0.9446, 0.7394], ["Be", 0.6379, 0.549, 0.8242], ["La", 0.0249, 0.3447, 0.6568], ["La", 0.4518, 0.9479, 0.7223], ["O", 0.4962, 0.4636, 0.9584], ["O", 0.3101, 0.4936, 0.7741], ["La", 0.8868, 0.9681, 0.7194], ["O", 0.6824, 0.3827, 0.6268], ["La", 0.6766, 0.0143, 0.6622], ["O", 0.494, 0.0068, 0.7919], ["O", 0.8205, 0.1791, 0.6284], ["O", 0.5252, 0.5069, 0.6277], ["La", 0.7229, 0.5414, 0.9323], ["O", 0.2235, 0.3662, 0.8639], ["O", 0.8717, 0.1777, 0.9009], ["O", 0.4962, 0.6402, 0.8927], ["O", 0.7091, 0.8359, 0.6851], ["O", 0.1587, 0.506, 0.9029], ["O", 0.6338, 0.3236, 0.9628], ["La", 0.2596, 0.7531, 0.788], ["La", 0.5648, 0.3249, 0.8683], ["La", 0.9556, 0.6876, 0.7134], ["O", 0.9825, 0.9754, 0.6253], ["La", 0.4633, 0.6148, 0.6669], ["O", 0.9983, 0.7785, 0.9184], ["Be", 0.5306, 0.3701, 0.6395], ["O", 0.9371, 0.5285, 0.853], ["O", 0.2382, 0.5155, 0.6777], ["La", 0.6973, 0.1966, 0.9282], ["La", 0.7526, 0.1719, 0.7946], ["O", 0.4372, 0.8323, 0.6783], ["O", 0.3293, 0.8253, 0.9171], ["La", 0.4738, 0.3384, 0.7214], ["O", 0.8913, 0.666, 0.9661], ["Be", 0.0015, 0.8139, 0.9516], ["Be", 0.0161, 0.573, 0.8236], ["La", 0.0925, 0.613, 0.933], ["La", 0.1594, 0.1316, 0.8544], ["O", 0.7938, 0.7179, 0.7406], ["Be", 0.0785, 0.9925, 0.7703], ["O", 0.1825, 0.8748, 0.6295], ["O", 0.1747, 0.9612, 0.7899], ["La", 0.2087, 0.51, 0.7283], ["O", 0.2127, 0.8566, 0.7083], ["O", 0.6549, 0.8336, 0.6278], ["O", 0.996, 0.8979, 0.6815], ["O", 0.7439, 0.7828, 0.8639], ["O", 0.8223, 0.5736, 0.6647], ["O", 0.3827, 0.7427, 0.746], ["Be", 0.6549, 0.1113, 0.8586], ["O", 0.8905, 0.4213, 0.8052], ["La", 0.3346, 0.5053, 0.8244], ["La", 0.1764, 0.0748, 0.651], ["La", 0.9924, 0.1312, 0.9342], ["O", 0.2208, 0.2572, 0.8025], ["O", 0.3932, 0.2109, 0.6277], ["O", 0.4685, 0.7577, 0.8096]]}, "definitions": "The barrier for holes is the channel's valence edge less the insulator's, and that for electrons is the insulator's conduction edge less the channel's. By our own rule, the glass's valence edge passes over one filled level for every 20 anions, which in oxides usually puts it 0.2 to 0.7 eV under the highest, and with nitrogen can put it further. Its conduction edge passes over up to as many empty levels that are spread over fewer than ten atoms.", "run_times": ["r²SCAN and HSE06 on the channel's crystal (4 atoms): 11 s on 16 vCPUs (Intel Xeon).", "melt, quench and vibrations of the glass with PET-MAD, 6 runs (108 atoms): 2,262 to 2,686 s each on 4 vCPUs (AMD EPYC).", "r²SCAN relaxation of the glass in the DFT code, 6 runs (108 atoms): 210 to 685 s each on 16 vCPUs (AMD EPYC, Intel Xeon).", "levels of the glass in the DFT code, once with HSE06 and twice with dielectric-dependent PBE0, 6 runs (108 atoms): 259 to 440 s each on 16 vCPUs (AMD EPYC, Intel Xeon).", "melt and quench of the insulator on the channel with PET-MAD, 10 runs (292 atoms): 584 to 3,236 s each on 16 vCPUs (AMD EPYC, Intel Xeon).", "r²SCAN relaxation of the stack in the DFT code, 10 runs (382 atoms): 507 to 2,260 s each on 16 vCPUs (Intel Xeon)."]}